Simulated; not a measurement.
{"formula": "C19H10BrCl3O", "space_group": "P-1", "property": "Bader charges", "method": {"name": "r²SCAN+rVV10, with Bader's analysis of the density", "program": "our DFT code", "known_error": "In our tests on over 100 crystals, our DFT code's and VASP's mean charges of an element differed by 0.01 e in the median, and by about 0.3 e at most, in perchlorates, where our DFT code's match a calculation with all the electrons."}, "notes": ["Sites are numbered by element in the order of the structure's list, and are given only where an element's atoms differ by 0.05 e or more.", "A Bader charge is not an oxidation state: in a salt it's usually smaller, and in an alloy it also counts how the atoms share the space.", "Our own script averages the atoms' charges, and gives any maximum of the density on a bond between two like atoms of a non-metal or metalloid to those atoms.", "The remaining notes are on the crystal's structure and ground state.", "In a crystal of molecules, the gap in r²SCAN+rVV10 was typically 35 to 45% narrower than by G₀W₀ in our tests."], "values": {"mean_charges_e": {"C": 0.06, "H": 0.08, "O": -1.18, "Br": -0.07, "Cl": -0.2}, "charges_of_unlike_sites_e": {"C1": 0.01, "C2": -0.03, "C3": -0.03, "C4": -0.13, "C5": -0.01, "C6": -0.03, "C7": -0.02, "C8": 0.02, "C9": -0.02, "C10": 0.0, "C11": -0.03, "C12": 0.01, "C13": 0.1, "C14": 0.01, "C15": 1.02, "C16": 0.02, "C17": 0.04, "C18": 0.02, "C19": 0.12, "H1": 0.08, "H2": 0.07, "H3": 0.07, "H4": 0.06, "H5": 0.07, "H6": 0.07, "H7": 0.09, "H8": 0.13, "H9": 0.08, "H10": 0.1, "Cl1": -0.2, "Cl2": -0.16, "Cl3": -0.25}, "mean_basin_volumes_Å3": {"C": 10.2, "H": 6.5, "O": 18.5, "Br": 36.9, "Cl": 30.0}}, "structure": {"cell": {"a": 7.196, "b": 9.645, "c": 12.383, "alpha": 73.26, "beta": 91.62, "gamma": 87.51}, "sites": [["C", "2i", 0.0425, 0.0915, 0.3592], ["C", "2i", 0.0643, 0.1121, 0.7478], ["C", "2i", 0.1246, 0.9073, 0.2688], ["C", "2i", 0.1444, 0.9326, 0.6565], ["C", "2i", 0.1308, 0.7551, 0.9624], ["C", "2i", 0.1462, 0.8156, 0.0493], ["C", "2i", 0.1763, 1.0102, 0.3222], ["C", "2i", 0.2002, 0.0331, 0.7099], ["C", "2i", 0.1868, 0.5473, 0.8877], ["C", "2i", 0.1956, 0.6106, 0.9772], ["C", "2i", 0.2294, 0.7355, 0.1546], ["C", "2i", 0.2479, 0.4062, 0.903], ["C", "2i", 0.2598, 0.4554, 0.3739], ["C", "2i", 0.2715, 0.5258, 0.0851], ["C", "2i", 0.2715, 0.8128, 0.2402], ["C", "2i", 0.2888, 0.5912, 0.1738], ["C", "2i", 0.3156, 0.3225, 0.0109], ["C", "2i", 0.3282, 0.3788, 0.1004], ["C", "2i", 0.3652, 0.5041, 0.2856], ["H", "2i", 0.082, 0.1703, 0.4017], ["H", "2i", 0.106, 0.1918, 0.7886], ["H", "2i", 0.0694, 0.8176, 0.8811], ["H", "2i", 0.1029, 0.9281, 0.037], ["H", "2i", 0.1306, 0.6127, 0.8059], ["H", "2i", 0.2444, 0.3582, 0.8341], ["H", "2i", 0.3229, 1.0244, 0.3356], ["H", "2i", 0.346, 0.0515, 0.7206], ["H", "2i", 0.3828, 0.3116, 0.1821], ["H", "2i", 0.5134, 0.4751, 0.2975], ["O", "2i", 0.4279, 0.7986, 0.2851], ["Br", "2i", 0.3288, 0.827, 0.6016], ["Cl", "2i", 0.0214, 0.4883, 0.367], ["Cl", "2i", 0.3491, 0.3537, 0.5045], ["Cl", "2i", 0.3829, 0.1417, 0.0298]], "relaxed_in": "r²SCAN+rVV10", "starting_structure": "a measured one from the Crystallography Open Database"}, "ground_state": {"method": "r²SCAN+rVV10", "program": "our DFT code", "energy_above_hull_meV_per_atom": 242, "magnetic_order": "none"}, "notes_on_the_results": {"notes": ["The remaining notes are on the crystal's structure and ground state.", "Its volume ends 9% smaller than in the measured structure from which it began. The calculation leaves out thermal and zero-point expansion."]}, "run_times": {"this_property": ["Our DFT code, r²SCAN+rVV10 single point with Bader charges (68 atoms, 60 k-points): 45 s on 16 vCPUs (AMD EPYC)."]}}